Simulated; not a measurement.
{"film": "amorphous In–Zn oxide (In:Zn = 5:1)", "defect": "one added H", "series": "Added H atoms in amorphous In–Zn oxide (In:Zn = 5:1), from site to site", "method": "Plane-wave PAW DFT in our DFT code, at the one k-point (¼, ¼, ¼) and at the film's own fixed lattice. r²SCAN found the structures, with the middle of a smooth cutoff at 330 eV in the searches and then at 540 eV. HSE06, DD-PBE0 and HISS are single points at those structures, at 510 eV. DD-PBE0 has 1/ε∞ = 0.244 of exact exchange, by the film's calculated ε∞, and HISS is a double range-separated hybrid. An even number of electrons was relaxed without spin, and then tested for a lower magnetic state in r²SCAN, but in the hybrids only at saddles with a narrow gap. \"HSE06, relaxed\" is no single point, but has each structure converged again in HSE06. At each charge DFT relaxed starting structures about the site, and for a full shell that stayed there a learned potential proposed more. The lowest form at the site was taken, which needn't be the lowest in the cell. Where hops were searched, it then settled, step by step, into any lower minimum that it reaches with its electrons kept, either over less than 0.2 eV or, if that minimum is no hop away, by a way no higher than its lowest hop. Values are for the settled form unless they say otherwise. H was searched throughout one sphere, of radius 3.5 Å about an O, so its forms lie at different places. At +1 it's a hydroxyl. At −1 it was searched as H⁻ on metal, and separately as a hydroxyl beside two electrons that metals trap within 4.2 Å of the H, and a level takes the lower of those in each method unless it says otherwise. That second search mostly began by drawing two metals together as the O between them made way. It had no learned potential, hops or settling, so how fast its form arises is unknown, and charge 0 wasn't started from it. A formation energy has the Fermi level at the conduction edge, counts O from ½O₂ and H from ½H₂ at rest, and has Kumagai and Oba's correction for a charge's images. A level (q/q′) is the Fermi level at which those charges tie. Levels are counted from the same method's conduction edge in the perfect cell, with its atoms at rest, so a negative one is in the gap and a positive one in the band. That edge is at Γ, from a 2×2×2 mesh. Electrons that spread over more than a quarter of the atoms are the band's, and give no value. Atoms' shares and charges, lengths and harmonic wavenumbers are r²SCAN's. A free energy adds the ideal gas and three modes for each atom that comes or goes, and no other change in the film's vibrations or edges. To see whether the glass itself had relaxed, each full shell's form was undone, with any missing O put back in the best of up to 25 holes. A form one hop away wasn't, and may include such a gain. It's the end of one of the lowest few hops, and others may end lower. In, Ga and Zn count as bonded to O within 2.65, 2.35 and 2.5 Å, and to H within 2.45, 2.2 and 2.25. A bond to O is broken or made if it passes that by 0.15 Å on both sides. Coordinates are in Å from the O, the vacant site, the H or the middle of two H.", "film's_making": "The film is modelled by 7 cubic, periodic and stoichiometric cells of 174 atoms, with no surface and no hydrogen of their own. A learned potential cooled each from a melt, at 30 K/ps from 1,900 to 700 K, at no pressure. Most compositions were cooled more slowly, but those like this one then tend to crystallise. 1 more of this film's cells was dropped for beginning to crystallise. r²SCAN relaxed the cells to zero pressure, though a cube keeps a shear stress of about 1 GPa, and aged them: it put a vacancy (neutral, and +2) or a proton at each O, or a hydride beside each metal atom, relaxed, undid that and relaxed again, and kept any form that was over 0.04 eV lower with no O–O or metal–metal bond. A wider search can still find lower ones. A sputtered or ALD film isn't made so, and its structure may differ.", "known_errors": "At 34 sites r²SCAN's search was repeated with twice the effort and another seed. Of their 60 forms, 49 kept their energy within 0.05 eV. Seven came out lower, by up to 0.4 eV (about 30% of r²SCAN's gap), and four higher, by up to 0.75. Forms in five compositions were relaxed again in cells eight times as large, in r²SCAN at the lower cutoff and with no new search. Some bare vacancies then gave their electrons to the band, and fell by 0.4 to 1.5 eV (30% of r²SCAN's gap or more), so the small cell can hold forms that a film wouldn't. They were all three neutral ones whose filled level lay within 0.3 eV of the conduction edge, three of 13 from there to 0.7, and seven of nine at +1 within 0.6, but none of 13 deeper forms. With electrons kept at the defect, 39 levels moved by 0.05 eV (root mean square; 4% of that gap), and 81 formation energies by 0.06, but 20 others, in which more than five atoms move over 0.5 Å, by 0.18 (15%). At the same structures, 16 r²SCAN levels differed in VASP by 0.04 eV, and 40 formation energies by 0.07 (root mean squares; 3 and 5% of the gap). From each method's conduction edge, 29 levels lay on average 0.57 eV higher in r²SCAN than in the RPA with G₀W₀'s edge, and 0.40 higher in HSE06 (19 and 14% of G₀W₀'s gap). DD-PBE0's and HISS's differed from the RPA's by 2 and 5% of it (root mean squares), though their gaps are 17% wider. Those tests were made before the hydroxyl was searched at −1. With about twice the starts its energy stayed within 0.05 eV at 17 of 24 sites, fell at six, by up to 0.3 eV (about 25% of r²SCAN's gap), and rose at one, by 0.4. A site then also starts from the whole cell's other minima, which lowered about one in eight, by a median of 0.3 eV and up to 1.2. Others may be missed by as much. In cells eight times as large, 20 forms with two electrons trapped beside one H were relaxed again too. Five of the nine whose filled level lay over r²SCAN's conduction edge or within 0.3 eV of it gave them to the band, but none of 11 deeper ones. With their electrons kept, their levels moved by 0.05 eV (root mean square; 3% of r²SCAN's gap). With the hydroxyl, 13 r²SCAN levels differed in VASP by 0.02 eV (2% of the gap), and 11 lay on average 0.57 eV over the RPA's, HSE06's 0.36 over, DD-PBE0's 0.04 under and HISS's 0.06 over (19, 12, 1 and 2% of G₀W₀'s gap). The correction for images puts its whole charge at the H, which by a model of two point charges lowers its level by about 0.02 eV.", "lab_check": "We found no measured thermodynamic level or formation energy of this defect in an amorphous film, so those and their trends with composition are unchecked. r²SCAN and HSE06 make H a shallow donor in crystalline ZnO, In₂O₃ and β-Ga₂O₃, as H or muonium is observed to be, while DD-PBE0 and HISS put its (+1/−1) level 0.3 eV under β-Ga₂O₃'s conduction edge. In dense amorphous InGaZnO₄ each method makes the lowest H⁺ stabler than the lowest H⁻ up to the conduction edge, in all eight cells, and in HSE06 no neutral atom was stable at any of 58 sites, as measured carriers and muons imply. A hydroxyl beside two trapped electrons, which was searched after that check, is stabler than the cell's lowest H⁺ at the edge in one of them in DD-PBE0 and HISS, and in none in r²SCAN or HSE06. With no bar set, H⁻'s filled level there (at the 50 or so sites where it stood out from the valence band) was on average 27% shallower in HSE06 than a measured state that grows with H but may be OH's, and 3 to 6% deeper in HISS and DD-PBE0. Five of hydrogen's harmonic wavenumbers in crystalline ZnO and In₂O₃ were 5.3% from measured ones in r²SCAN (root mean square, with the stretches' anharmonicity taken out), which just misses our bar of 5%. HSE06's gap of amorphous InGaZnO₄ is 21% under measured ones, and DD-PBE0's and HISS's are 8 to 9% over.", "cell": {"atoms": "In60 Zn12 O102", "side_Å": 13.24, "film's_density_g/cm³": 6.63}, "site": "cell 6, site 158, an O that was chosen at random, apart from its cell's others", "cell's_gap_eV": {"r²SCAN": 1.03, "HSE06": 2.03, "DD-PBE0": 2.66, "HISS": 2.93, "HSE06, relaxed": 2.12}, "calculated_static_permittivity_in_the_correction": 15.4, "charges": [{"charge": "+1", "starting_structures": "57, of which 8 went to another place or bonding", "hydrogen_is": "a hydroxyl", "hydrogen": [{"nearest_O_Å": 0.975, "next_O_Å": 1.98, "between_those_O_Å": 2.82, "nearest_O's_metals": "In at 2.18 Å (6 O), In at 2.29 Å (6 O), In at 2.56 Å (6 O)", "Bader_charge_e": 0.6}], "from_the_chosen_site_Å": 2.04, "film's_change": {"furthest_move": "O by 1.18 Å", "move_over_0.5_Å": "4 O and 1 In", "bonds_broken": "4 In–O", "bonds_made": "2 In–O"}, "atoms_within_3.5_Å_xyz": "H 0.00 0.00 0.00; O 0.45 0.03 -0.86; O -0.47 -1.20 1.50; O -0.13 1.68 1.50; Zn -2.10 -1.29 0.58; In 1.77 -1.70 -0.74; O -2.64 0.45 0.00; In -1.45 2.31 0.05; In 2.12 1.39 1.43; O 2.70 -0.63 0.99; In 1.83 1.51 -1.93; In -0.62 0.20 3.00; O 0.55 3.06 -1.16; In 0.12 -0.72 -3.29; O 2.23 -0.52 -2.57", "H's_wavenumbers_cm⁻¹": [3543, 820, 736], "formation_energy_eV": {"r²SCAN": -1.35, "HSE06": -1.28, "DD-PBE0": -1.01, "HISS": -1.05, "HSE06, relaxed": -1.26}, "of_which_the_images'_correction_in_r²SCAN_eV": 0.06, "to_add_for_a_free_energy_eV": {"for its H, against 0.05 bar of H₂": {"100 °C": 0.43}}}, {"charge": "0", "searched_without": "any start from the hydroxyl beside trapped electrons, which with one electron may be a form too, and the lowest", "starting_structures": "2, of which 2 gave electrons to the conduction band", "no_form": "r²SCAN found none here, and the hybrids weren't tried."}, {"charge": "−1", "searched_as": "H⁻ on metal", "starting_structures": "45, of which 5 went to another place or bonding and 17 gave electrons to the conduction band", "hydrogen_is": "H on metal", "hydrogen": [{"nearest_O_Å": 2.354, "its_metals": "Zn at 1.70 Å (3 O), In at 1.90 Å (5 O), In at 2.26 Å (5 O)", "Bader_charge_e": -0.45}], "from_the_chosen_site_Å": 2.64, "film's_change": {"furthest_move": "Zn by 0.68 Å", "move_over_0.5_Å": "1 Zn", "bonds_broken": "2 In–O and 1 Zn–O"}, "atoms_within_3.5_Å_xyz": "H 0.00 0.00 0.00; Zn -1.22 -0.17 1.17; In 1.72 -0.26 0.75; In 0.46 0.28 -2.19; O 0.61 -1.75 -1.45; O -1.58 0.25 -1.77; O 1.21 1.90 0.97; O 0.04 -0.21 2.64; O 2.44 0.49 -1.19; O -2.10 -1.79 0.64; O -2.17 1.49 1.11; O 1.70 -2.20 1.44; In -1.26 -2.65 -1.14; In -0.61 3.14 1.13; In -2.75 1.80 -0.95", "H's_wavenumbers_cm⁻¹": [1428, 1236, 673], "highest_filled_Kohn–Sham_level_with_over_8%_on_H,_where_near_or_over_the_valence_edge_eV": {"r²SCAN": -0.57, "HSE06": -1.38, "DD-PBE0": -2.0, "HISS": -2.12, "HSE06, relaxed": -1.48}, "formation_energy_eV": {"r²SCAN": 1.88, "HSE06": 1.68, "DD-PBE0": 1.4, "HISS": 1.21, "HSE06, relaxed": 1.64}, "of_which_the_images'_correction_in_r²SCAN_eV": 0.09, "to_add_for_a_free_energy_eV": {"for its H, against 0.05 bar of H₂": {"100 °C": 0.32, "250 °C": 0.45}}}, {"charge": "−1", "searched_as": "a hydroxyl beside two trapped electrons", "starting_structures": "97, of which 76 gave electrons to the conduction band, 1 trapped their charge elsewhere in the film and 2 went to another place or bonding", "hydrogen_is": "a hydroxyl", "hydrogen": [{"nearest_O_Å": 1.048, "next_O_Å": 1.36, "between_those_O_Å": 2.41, "nearest_O's_metals": "Zn at 1.97 Å (3 O), In at 2.13 Å (6 O), In at 2.36 Å (6 O)", "Bader_charge_e": 0.62}], "trapped_electrons": {"of_the_highest_filled_level": "In with 5 O has 15% (and gains 0.62 e), Zn with 3 O has 13% (and gains 0.29 e), Zn with 3 O has 11% (and gains 0.29 e)", "closest_of_those_metals": "Zn–Zn at 2.73 Å, against 3.30 in the perfect film"}, "from_the_chosen_site_Å": 2.57, "film's_change": {"furthest_move": "O by 2.47 Å", "move_over_0.5_Å": "4 O, 1 In and 1 Zn", "bonds_broken": "3 In–O and 2 Zn–O", "bonds_made": "3 In–O and 1 Zn–O"}, "atoms_within_3.5_Å_xyz": "H 0.00 0.00 0.00; O -0.26 -0.95 -0.37; O 0.40 1.25 0.37; Zn -1.67 -1.45 0.93; In 1.60 -1.98 -0.25; In 1.70 1.43 -1.44; In -1.66 1.93 0.75; O 2.00 -0.66 -1.92; O -2.82 0.10 0.55; In -0.07 -0.96 -2.71; In 1.97 1.21 1.79; O 2.52 -0.86 1.42; O 0.05 1.15 -3.11; O -2.26 2.18 -1.22; O -2.12 -1.23 -2.38", "H's_wavenumbers_cm⁻¹": [2120, 1373, 1200], "trapped_electrons'_Kohn–Sham_level_eV": {"r²SCAN": -0.45, "HSE06": -1.04, "DD-PBE0": -1.65, "HISS": -1.6, "HSE06, relaxed": -1.06}, "formation_energy_eV": {"r²SCAN": 1.39, "HSE06": 1.19, "DD-PBE0": 0.9, "HISS": 0.87, "HSE06, relaxed": 1.14}, "of_which_the_images'_correction_in_r²SCAN_eV": 0.06, "relaxed_at_+1,_in_r²SCAN_at_the_lower_cutoff": {"over_the_form_given_at_+1_eV": 0.06, "film's_furthest_atom_from_its_first_place_Å": 0.56}}], "level_(+1/−1)_from_the_conduction_edge_eV": {"r²SCAN": 1.37, "HSE06": 1.24, "DD-PBE0": 0.95, "HISS": 0.96, "HSE06, relaxed": 1.2}, "that_level_with_each_form_at_−1_eV": {"searched as H⁻ on metal": {"r²SCAN": 1.61, "HSE06": 1.48, "DD-PBE0": 1.2, "HISS": 1.13, "HSE06, relaxed": 1.45}, "searched as a hydroxyl beside two trapped electrons": {"r²SCAN": 1.37, "HSE06": 1.24, "DD-PBE0": 0.95, "HISS": 0.96, "HSE06, relaxed": 1.2}}, "stable_charge_at_the_conduction_edge,_before_any_hop": {"r²SCAN": "+1", "HSE06": "+1", "DD-PBE0": "+1", "HISS": "+1", "HSE06, relaxed": "+1"}, "those_methods_agree_on_it": true, "notes": ["In the second form at −1, the film doesn't go back once the defect is undone, but in r²SCAN stays 3.15 eV over where it began."], "note_on_the_runs": "A run of rough relaxations has up to four, with the time of all and the steps of the longest.", "run_times": ["rough r²SCAN relaxations of a search, in our DFT code, 20 runs (174 to 175 atoms): 41 to 976 s each on 8 vCPUs (AMD EPYC, Intel Xeon).", "relaxations with a learned potential, and not DFT, 2 runs (175 atoms): 7 to 11 s each on one shared H100.", "rough r²SCAN relaxations of a search, in our DFT code, 40 runs (174 to 175 atoms): 85 to 3,379 s each on 4 vCPUs (AMD EPYC, Intel Xeon).", "r²SCAN relaxation and single point, in our DFT code, 6 runs (174 to 175 atoms): 229 to 1,081 s each on 8 vCPUs (AMD EPYC, Intel Xeon).", "single points in HSE06, DD-PBE0, HISS, with the search for lower states, in our DFT code, 3 runs (174 to 175 atoms): 40 to 50 s each on one H100.", "HSE06 relaxation and single point, in our DFT code, 3 runs (174 to 175 atoms): 23 to 39 s each on one H100.", "r²SCAN force constants by finite differences, in our DFT code, 3 runs (175 atoms): 336 to 1,087 s each on 8 vCPUs (Intel Xeon).", "single points in HSE06, DD-PBE0, HISS, with the search for lower states, in our DFT code (175 atoms): 970 s on 16 vCPUs (AMD EPYC).", "HSE06 relaxation and single point, in our DFT code (175 atoms): 540 s on 16 vCPUs (AMD EPYC).", "the molecule H₂ in each method, in our DFT code (2 atoms): 63 s on one H200.", "single points in r²SCAN, HSE06, DD-PBE0, HISS, with the search for lower states, in our DFT code (174 atoms): 137 s on one H100.", "single points in HSE06, with the search for lower states, in our DFT code (174 atoms): 40 s on one H100."]}